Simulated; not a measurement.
{"material": "amorphous SiO₂/largely crystalline HfO₂ with an oxide layer of 50% Ga and 50% Lu", "family": "dipole layers between amorphous silica and largely crystalline hafnia", "design": {"dopant": "Ga", "codopant": "Lu", "share": 50}, "added_cations_1e14_per_cm2": {"Ga": 3.63, "Lu": 3.63}, "method": "Learned potentials made this structure. NEP89 quenched the two films, and PET-MAD relaxed them, and then, with every mass set to 25 u, melted the middle of the stack at 5000 K, held it at 3200 K for 4.5 ps, cooled it to 1400 K in 9 ps and then to 100 K, and relaxed it. r²SCAN at 500 eV (PAW, Γ point, dipole correction) then relaxed it for up to 12 steps, towards 0.12 eV/Å. Atoms tagged 0 stayed where the potentials put them, and those tagged 2 moved as one body. The undoped stacks' and crystalline oxides' values were calculated beforehand in the DFT code, with the same PAW files. A threshold shift is the vacuum step of a blank, which is the same stack with a layer of HfO₂, less this stack's.", "check_against_measurements": "This method missed its check: for six elements, differences between mean shifts were 0.32 V off, where 0.25 was allowed and predicting no change gives 0.44. That supports a large change's direction, and not its size. The other quantities are unchecked. No measured shift was compared for Ga. No measured shift was compared for Lu.", "limits": "There is no silicon channel, gate metal or fixed charge, and the layer was put at the interface by hand. The potentials have no explicit long-range electrostatics. PET-MAD's energies favour large dipoles more than r²SCAN's do, so it probably exaggerates differences between layers. The slab's free faces can set its gap. The melt's height is fixed by an assumed volume for each oxide, which the added thickness mostly repeats.", "note": "This is one small glass. Its step scatters from glass to glass by 0.6 to 1.2 V, depending on the layer, so only the mean of many is a prediction. A state's shares are as the DFT code divides it among the atoms, and another division would give other shares.", "zero_of_the_shifts": "The blank only adds HfO₂ to HfO₂, which should shift nothing, yet its vacuum step lies 0.26 ± 0.05 V from that of the stack with no layer, for an unknown cause. So the zero of these shifts is unsure by about that much, and those from the blank were mostly more negative than the measured ones.", "threshold_shift_of_all_cells_V": {"mean": 0.022, "standard_error": 0.071, "cells": 127, "mean_from_the_stack_with_no_layer": 0.288}, "r2SCAN": {"vacuum_step_hafnia_less_silica_eV": -3.239, "slab_gap_eV": 3.116, "highest_filled_state_shares": {"O": 0.95, "Si": 0.04, "Hf": 0.0, "Ga": 0.0, "Lu": 0.01}, "lowest_empty_state_shares": {"O": 0.4, "Si": 0.0, "Hf": 0.6, "Ga": 0.0, "Lu": 0.0}, "threshold_shift_V": 1.24, "largest_force_left_eV_per_angstrom": 0.565, "dopants": {"Ga": {"effective_coordination_number": 4.13, "oxygen_bond_angstrom": 1.868, "share_of_its_oxygens_on_Si": 0.5, "share_of_its_oxygens_on_Hf": 0.38}, "Lu": {"effective_coordination_number": 4.67, "oxygen_bond_angstrom": 2.174, "share_of_its_oxygens_on_Si": 0.44, "share_of_its_oxygens_on_Hf": 0.44}}, "Si_O_Si_bridges": 42, "oxygens_on_one_Si": 12, "O_O_bonds": 0}, "HSE06_on_that_structure": {"vacuum_step_hafnia_less_silica_eV": -3.471, "slab_gap_eV": 4.144}, "structure_from_the_learned_potentials": {"cell_angstrom": [10.5, 10.5, 29.0], "elements": "O O O O Si O O Si O O O Si O O Si O O Si O O O O O O O O O O Si O Si O Si O O Si O Si O O O O Si O Si O O Si O O Si Si Si O O Si O O O O O Si Si O Si Si O Si Si Si O O O O O O O O O O O Hf Hf O Hf Hf O O O O O O O O O O O O O Hf O Hf O Hf O O O Hf O O O O Hf O O O O O Hf O Hf O Hf Hf Hf Hf Hf Hf Hf Hf O O O Hf Hf O O Hf O O O Hf O Hf O O Ga O O Lu O Lu O Lu O O O O O Ga O Lu Ga Ga", "tags": "10111101010011110011001101001001100010001001010101010111000000010100100111211111222121211122212122222212121112221111221211211111212212222222111211111111111111111111", "positions_angstrom": [[0.829, 1.792, 10.154], [8.316, 8.392, 5.633], [5.267, 4.883, 12.305], [10.458, 8.547, 14.591], [0.813, 2.676, 13.4], [4.821, 7.335, 13.235], [6.318, 6.711, 5.455], [3.512, 1.995, 11.814], [1.421, 1.264, 5.709], [6.296, 0.46, 10.502], [6.534, 1.057, 6.134], [5.37, 5.598, 6.146], [4.29, 9.075, 10.14], [4.393, 5.502, 9.942], [8.393, 7.332, 11.114], [10.143, 2.877, 12.317], [9.181, 1.003, 5.775], [1.27, 0.757, 9.006], [7.47, 0.143, 12.844], [7.03, 2.62, 11.956], [0.269, 9.429, 5.909], [5.67, 9.144, 5.941], [6.875, 6.925, 11.556], [2.9, 7.408, 8.989], [2.613, 5.385, 7.75], [2.709, 5.347, 12.143], [7.86, 4.992, 8.311], [8.038, 2.604, 7.491], [3.921, 4.804, 11.307], [3.978, 0.631, 5.91], [2.709, 4.539, 6.365], [9.127, 6.172, 10.25], [2.698, 8.619, 10.061], [3.137, 3.019, 6.663], [5.168, 0.045, 8.207], [8.206, 8.943, 8.534], [1.591, 9.756, 9.592], [0.126, 0.5, 6.292], [1.202, 4.577, 5.773], [2.591, 0.856, 8.079], [2.102, 2.262, 12.518], [9.595, 8.329, 7.955], [6.825, 8.054, 6.216], [3.877, 3.268, 10.91], [2.78, 1.459, 6.578], [3.731, 0.868, 10.688], [8.992, 4.563, 5.971], [6.038, 6.322, 12.798], [10.44, 6.802, 5.981], [4.49, 1.93, 13.143], [10.389, 5.257, 6.454], [9.163, 7.635, 14.134], [3.793, 6.082, 8.59], [8.82, 1.165, 10.785], [9.436, 3.591, 9.945], [7.378, 1.078, 11.564], [3.939, 5.173, 5.478], [8.042, 10.459, 7.968], [7.034, 8.044, 7.845], [0.086, 0.824, 7.905], [4.993, 6.322, 7.547], [9.786, 8.22, 6.34], [7.77, 4.099, 6.961], [8.246, 8.656, 10.14], [9.235, 4.966, 9.18], [4.894, 0.027, 9.841], [6.305, 4.276, 6.303], [5.329, 0.082, 6.584], [9.922, 2.338, 10.802], [7.97, 1.132, 6.856], [10.423, 5.112, 8.088], [2.188, 8.166, 11.499], [2.793, 0.097, 16.459], [10.137, 3.465, 19.83], [5.978, 6.938, 23.491], [0.194, 6.921, 19.667], [4.838, 3.366, 19.833], [7.388, 3.474, 19.76], [2.448, 8.343, 17.993], [7.665, 1.713, 18.077], [8.74, 1.686, 21.729], [2.021, 8.683, 23.117], [4.607, 10.434, 22.018], [7.693, 4.976, 17.707], [9.854, 3.436, 22.018], [6.432, 5.231, 19.386], [6.019, 5.181, 21.535], [6.929, 5.638, 13.902], [2.914, 8.865, 14.469], [7.637, 9.729, 18.815], [8.42, 6.932, 23.543], [3.168, 10.434, 23.542], [3.492, 5.184, 21.73], [10.332, 1.656, 17.846], [0.727, 6.936, 23.489], [2.66, 5.466, 18.396], [5.978, 3.434, 23.493], [0.77, 8.682, 21.532], [3.168, 3.434, 23.545], [2.02, 5.184, 23.117], [8.419, 10.433, 23.542], [7.272, 8.683, 23.119], [8.361, 0.157, 15.832], [2.021, 1.682, 23.118], [0.039, 9.23, 17.479], [0.769, 5.184, 21.531], [4.841, 6.872, 19.799], [0.841, 8.803, 19.282], [5.055, 8.736, 17.958], [3.491, 1.685, 21.729], [8.742, 8.683, 21.728], [8.74, 5.185, 21.727], [8.914, 0.076, 17.611], [5.503, 10.096, 15.04], [9.058, 3.308, 16.106], [7.725, 8.242, 14.515], [8.419, 3.435, 23.545], [6.018, 1.676, 21.535], [4.018, 6.909, 17.79], [0.768, 1.675, 21.533], [3.711, 3.621, 18.042], [5.052, 0.0, 19.895], [7.271, 1.682, 23.119], [6.34, 8.507, 19.524], [3.743, 10.244, 18.158], [0.943, 5.073, 19.286], [0.903, 1.59, 19.536], [8.812, 3.393, 18.128], [4.606, 3.435, 22.022], [6.144, 1.8, 19.416], [3.168, 6.934, 23.543], [6.019, 8.682, 21.535], [0.891, 4.022, 14.438], [9.857, 10.435, 22.016], [7.271, 5.184, 23.12], [3.491, 8.684, 21.728], [0.728, 3.436, 23.487], [4.606, 6.936, 22.019], [5.978, 10.435, 23.491], [0.727, 10.434, 23.489], [10.124, 10.406, 19.882], [1.478, 8.784, 15.847], [0.231, 4.691, 17.415], [9.857, 6.935, 22.016], [5.105, 5.082, 17.785], [2.186, 0.027, 19.424], [4.718, 8.455, 14.791], [4.608, 7.093, 15.974], [0.648, 1.478, 14.466], [2.517, 7.146, 13.163], [9.262, 7.502, 12.489], [0.763, 2.6, 16.139], [2.946, 2.989, 16.323], [4.376, 1.537, 15.356], [5.982, 3.106, 15.024], [7.458, 6.904, 19.604], [9.324, 6.175, 14.959], [1.669, 6.763, 15.586], [2.112, 3.131, 19.188], [7.326, 10.031, 14.505], [4.737, 1.634, 17.812], [7.509, 4.64, 15.594], [5.916, 3.228, 13.197], [0.38, 5.471, 15.615]]}, "structure_after_r2SCAN": {"cell_angstrom": [10.5, 10.5, 29.0], "elements": "O O O O Si O O Si O O O Si O O Si O O Si O O O O O O O O O O Si O Si O Si O O Si O Si O O O O Si O Si O O Si O O Si Si Si O O Si O O O O O Si Si O Si Si O Si Si Si O O O O O O O O O O O Hf Hf O Hf Hf O O O O O O O O O O O O O Hf O Hf O Hf O O O Hf O O O O Hf O O O O O Hf O Hf O Hf Hf Hf Hf Hf Hf Hf Hf O O O Hf Hf O O Hf O O O Hf O Hf O O Ga O O Lu O Lu O Lu O O O O O Ga O Lu Ga Ga", "tags": "10111101010011110011001101001001100010001001010101010111000000010100100111211111222121211122212122222212121112221111221211211111212212222222111211111111111111111111", "positions_angstrom": [[0.905, 1.871, 10.101], [8.316, 8.392, 5.633], [5.362, 4.865, 12.185], [10.519, 8.519, 14.489], [1.029, 2.455, 13.387], [4.912, 7.29, 13.11], [6.318, 6.711, 5.455], [3.699, 1.953, 11.773], [1.421, 1.264, 5.709], [6.448, 0.292, 10.509], [6.534, 1.057, 6.134], [5.37, 5.598, 6.146], [4.359, 9.01, 10.134], [4.446, 5.507, 9.915], [8.479, 7.361, 11.026], [10.314, 2.734, 12.365], [9.181, 1.003, 5.775], [1.27, 0.757, 9.006], [7.616, 0.315, 12.913], [7.146, 2.614, 11.689], [0.269, 9.429, 5.909], [5.67, 9.144, 5.941], [6.974, 6.93, 11.474], [2.9, 7.404, 8.988], [2.613, 5.385, 7.75], [2.78, 5.254, 12.107], [7.86, 4.992, 8.311], [8.038, 2.604, 7.491], [3.984, 4.754, 11.234], [3.978, 0.631, 5.91], [2.709, 4.539, 6.365], [9.202, 6.22, 10.175], [2.746, 8.617, 10.056], [3.137, 3.019, 6.663], [5.168, 0.045, 8.207], [8.206, 8.943, 8.534], [1.638, 9.785, 9.661], [0.126, 0.5, 6.292], [1.202, 4.577, 5.773], [2.591, 0.856, 8.079], [2.272, 1.98, 12.474], [9.595, 8.329, 7.955], [6.825, 8.054, 6.216], [3.918, 3.229, 10.828], [2.78, 1.459, 6.578], [3.933, 0.815, 10.692], [8.992, 4.563, 5.971], [6.134, 6.292, 12.674], [10.44, 6.802, 5.981], [4.739, 2.051, 13.063], [10.389, 5.257, 6.454], [9.292, 7.563, 13.969], [3.793, 6.082, 8.59], [8.973, 1.105, 10.749], [9.455, 3.648, 10.06], [7.517, 1.043, 11.49], [3.939, 5.173, 5.478], [8.042, 10.459, 7.968], [7.034, 8.044, 7.845], [0.086, 0.824, 7.905], [4.993, 6.322, 7.547], [9.786, 8.22, 6.34], [7.77, 4.099, 6.961], [8.289, 8.711, 10.138], [9.235, 4.966, 9.18], [5.02, -0.062, 9.833], [6.305, 4.276, 6.303], [5.329, 0.082, 6.584], [10.01, 2.344, 10.802], [7.97, 1.132, 6.856], [10.423, 5.112, 8.088], [2.286, 8.123, 11.506], [3.15, 0.559, 16.45], [10.786, 3.45, 19.671], [6.655, 6.96, 23.287], [0.826, 6.92, 19.508], [5.49, 3.412, 19.654], [8.049, 3.511, 19.517], [2.95, 8.369, 17.766], [8.257, 1.91, 17.658], [9.417, 1.709, 21.525], [2.697, 8.706, 22.914], [5.284, 10.457, 21.814], [8.341, 5.109, 17.557], [10.531, 3.459, 21.814], [7.097, 5.323, 19.169], [6.696, 5.203, 21.331], [7.026, 5.541, 13.748], [3.065, 8.79, 14.514], [7.996, 10.332, 19.033], [9.097, 6.955, 23.34], [3.845, 10.456, 23.338], [4.168, 5.207, 21.526], [10.843, 1.668, 17.627], [1.404, 6.958, 23.286], [3.327, 5.477, 18.329], [6.655, 3.456, 23.289], [1.447, 8.705, 21.328], [3.845, 3.456, 23.341], [2.697, 5.206, 22.913], [9.096, 10.456, 23.338], [7.949, 8.705, 22.915], [8.474, -0.232, 15.977], [2.697, 1.704, 22.914], [0.411, 9.191, 17.402], [1.445, 5.207, 21.327], [5.477, 6.983, 19.636], [1.414, 8.816, 19.097], [5.592, 8.822, 17.722], [4.168, 1.708, 21.525], [9.419, 8.706, 21.524], [9.417, 5.207, 21.524], [9.355, 0.156, 17.551], [5.708, 10.026, 14.931], [9.663, 3.642, 15.838], [7.819, 8.117, 14.336], [9.096, 3.458, 23.341], [6.695, 1.698, 21.332], [4.566, 6.978, 17.653], [1.445, 1.698, 21.33], [4.41, 3.664, 17.888], [5.492, 0.021, 19.712], [7.948, 1.705, 22.916], [6.872, 8.665, 19.292], [4.249, 10.352, 17.95], [1.581, 5.076, 19.118], [1.467, 1.603, 19.315], [9.482, 3.517, 17.895], [5.282, 3.458, 21.818], [6.878, 1.752, 19.165], [3.845, 6.956, 23.339], [6.696, 8.704, 21.331], [1.376, 3.807, 14.33], [10.534, 10.457, 21.812], [7.948, 5.206, 22.916], [4.168, 8.706, 21.524], [1.405, 3.458, 23.283], [5.283, 6.958, 21.815], [6.655, 10.458, 23.287], [1.404, 10.457, 23.286], [10.68, 10.437, 19.69], [1.535, 8.543, 15.704], [0.795, 4.642, 17.364], [10.534, 6.957, 21.812], [5.772, 5.178, 17.586], [2.73, 0.014, 19.259], [4.887, 8.421, 14.625], [4.915, 7.042, 15.801], [0.911, 1.316, 14.533], [2.609, 7.028, 13.117], [9.41, 7.523, 12.35], [1.712, 2.375, 16.075], [3.746, 3.192, 16.09], [4.968, 1.613, 15.19], [6.539, 3.064, 14.822], [8.037, 7.127, 19.249], [9.496, 6.083, 14.687], [1.647, 6.584, 15.408], [2.717, 3.035, 18.795], [7.55, 9.917, 14.456], [5.411, 1.656, 17.638], [7.827, 4.748, 15.459], [6.212, 3.323, 13.013], [0.442, 5.089, 15.382]]}, "run_times": ["melt and quench of 2 cells with the learned potential PET-MAD, 64 runs (164 atoms): 2,019 to 6,539 s each on 4 vCPUs (AMD EPYC, Intel Xeon).", "r²SCAN relaxation, 128 runs (164 atoms): 152 to 1,283 s each on 16 vCPUs (AMD EPYC, Intel Xeon).", "HSE06 single point, 3 runs (164 atoms): 629 to 732 s each on 16 vCPUs (AMD EPYC)."]}